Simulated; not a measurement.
{"formula": "Ba5PtN", "space_group": "C2/c", "property": "relaxed structure and formation energy", "method": {"name": "r²SCAN", "program": "our DFT code", "known_error": "On alloys and other crystals with few anions or none in our tests, it missed measured formation enthalpies by 0.05 eV per atom and volumes by 1.5% on average. Its competing phases and elements may have used any of our builds. Put on one zero, their energies agreed within 0.13 meV per atom in nine of ten, but about one magnetic run in fifty ended in another state."}, "notes": ["A learned potential took the relaxation's first steps, and DFT finished it. No distortion of lower symmetry was looked for, except any that an order of spins or orbitals brings, so the crystal may be unstable against one.", "The values with spin–orbit coupling rest on a further run, with no atom moved and the spins started along c. All the others leave it out. In our tests on six compounds, our DFT code and VASP differed by 0.01 eV per atom on average in the coupling's effect on the formation energy.", "The hull is built from a list of measured and predicted phases of these elements, in the same method. Most of those were relaxed by a learned potential and then loosely by DFT, which in a few left the potential's cell as it was.", "In our tests the cohesive energies of 22 transition metals missed by 0.4 eV per atom on average, and a compound carries its elements' errors in proportion.", "The states at the Fermi level are averaged over about 0.1 eV.", "A label such as Ba1 counts that element's sites, in the structure's order.", "The formation energy is relative to bcc Ba, fcc Pt and N₂ molecules.", "Our list of phases has no other structure of this formula, so none was compared.", "r²SCAN can give a metal moments that are too large, or that the real one lacks, and can choose the wrong order."], "caution": "Some of these results are doubtful; see the notes after them.", "values": {"formation_energy_eV_per_atom": -0.507, "energy_above_hull_meV_per_atom": 77, "cohesive_energy_eV_per_atom": 3.46, "band_gap_eV": 0.0, "states_at_fermi_level_per_eV_per_atom": 0.56, "unenhanced_sommerfeld_coefficient_mJ_per_K2_per_mol_of_atoms": 1.31, "density_g_per_cm3": 4.19, "volume_Å3_per_atom": 50.76, "magnetic_order": "ferromagnetic", "kind_of_order_is_decided_in_this_method": false, "net_moment_μB_per_formula_unit": 0.22, "formation_energy_with_spin_orbit_eV_per_atom": -0.486, "band_gap_with_spin_orbit_eV": 0.0, "dimensions_of_bonding": 3, "is_polar": false, "nearest_neighbours_Å": {"Ba–N": 2.48, "Ba–Pt": 3.12}, "neighbours": {"Ba1": "2 Pt at 3.12 Å (145° apart)", "Ba2": "1 N at 2.51 Å and 1 Pt at 3.20 Å (N–Ba–Pt 137°)", "Ba3": "1 N at 2.48 Å and 1 Pt at 3.26 Å (N–Ba–Pt 138°)", "Pt": "6 Ba (2 at 3.12, 2 at 3.20 and 2 at 3.26 Å) [octahedron, angles 86 to 94°]", "N": "4 Ba (2 at 2.48 and 2 at 2.51 Å) [NBa₄ tetrahedron, angles 103 to 115°]"}, "shortest_distances_of_other_pairs_Å": {"Ba–Ba": 3.92}, "lowest_mixture_of_other_formulas": [{"formula": "Ba3Pt", "space_group": "R-3", "share_of_atoms": 0.571, "formation_energy_eV_per_atom": -0.579, "structure_is_from": "our own calculations"}, {"formula": "Ba2N", "space_group": "R-3m", "share_of_atoms": 0.429, "formation_energy_eV_per_atom": -0.59, "structure_is_from": "the Materials Project"}], "energy_above_that_mixture_meV_per_atom": 77}, "structure": {"cell": {"a": 11.915, "b": 11.62, "c": 11.854, "beta": 120}, "sites": [["Ba", "4e", 0, 0.6683, 0.25], ["Ba", "8f", 0.0957, 0.2705, 0.1553], ["Ba", "8f", 0.1757, 0.0204, 0.4258], ["Pt", "4c", 0.25, 0.25, 0], ["N", "4e", 0, 0.136, 0.25]], "relaxed_in": "r²SCAN", "before_relaxation": {"source": "a calculated one from the Alexandria database", "space_group": "C2/c", "cell": {"a": 12.018, "b": 11.484, "c": 11.947, "beta": 119.62}, "sites": [["Ba", "4e", 0, 0.6717, 0.25], ["Ba", "8f", 0.1015, 0.2825, 0.159], ["Ba", "8f", 0.1668, 0.0256, 0.4347], ["Pt", "4c", 0.25, 0.25, 0], ["N", "4e", 0, 0.1447, 0.25]]}}, "notes_on_the_results": {"notes": ["The magnetic order is undecided, since no order with opposed spins was tried.", "Its states at the Fermi level have no value with spin–orbit coupling, since the ground state and the further runs with it and without it don't all have the same net moment, which may or may not be the coupling's doing."]}, "run_times": {"relaxation_and_ground_state": ["The learned potential PET-MAD, first guess at the structure, which DFT may not use (14 atoms): 13 s on 4 vCPUs (AMD EPYC).", "Our DFT code, r²SCAN single point, 2 runs (14 atoms): 29 s (45 k-points, light settings) and 2.6 min (18 k-points, spin-polarised) on 4 vCPUs (Intel Xeon).", "Our DFT code, r²SCAN single point, 2 runs (14 atoms, 45 k-points, spin-polarised, light settings): 17 to 19 s each on 16 vCPUs (AMD EPYC).", "Our DFT code, r²SCAN relaxation, 5 runs (14 atoms): from 25 s (64 k-points, 6 steps) to 2.3 min (147 k-points, spin-polarised, 2 steps) on 16 vCPUs, summing to 5.9 min.", "Our DFT code, r²SCAN single point with band energies (14 atoms, 147 k-points, bands at 89 k-points, spin-polarised): 83 s on 16 vCPUs (AMD EPYC).", "Our DFT code, r²SCAN single point with density of states (14 atoms, 32 k-points, 256-point k-mesh for the density of states, spin-polarised): 79 s on 16 vCPUs (Intel Xeon).", "Our DFT code, r²SCAN+SOC single point with density of states (14 atoms, 32 k-points, 256-point k-mesh for the density of states): 2.7 min on 16 vCPUs (AMD EPYC).", "Together these used 3.4 vCPU-hours."]}}